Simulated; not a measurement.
{"formula": "Sc5Tc2O12", "space_group": "C2/m", "property": "relaxed structure and formation energy", "method": {"name": "r²SCAN", "program": "dft", "known_error": "On oxides and halides in our tests, it missed measured formation enthalpies by 0.07 eV per atom and volumes by 1% on average. Its competing phases and elements may have used any of our builds. Put on one zero, their energies agreed within 0.13 meV per atom in nine of ten, but about one magnetic run in fifty ended in another state."}, "notes": ["A learned potential took the relaxation's first steps, and DFT finished it. No distortion of lower symmetry was looked for, except any that an order of spins or orbitals brings, so the crystal may be unstable against one.", "The hull is built from a list of measured and predicted phases of these elements, in the same method. Most of those were relaxed by a learned potential and then loosely by DFT, which in a few left the potential's cell as it was.", "In our tests the cohesive energies of 22 transition metals missed by 0.4 eV per atom on average, and a compound carries its elements' errors in proportion.", "The density takes Tc's mass number as 98.", "A label such as Sc1 counts that element's sites, in the structure's order.", "The formation energy is relative to hcp Sc (ferromagnetic in r²SCAN, unlike the real metal; the moments lower that metal by about 40 meV per Sc atom), hcp Tc and O₂ molecules.", "Our list of phases has no other structure of this formula, so none was compared.", "Technetium has no stable isotope, so this crystal is radioactive.", "r²SCAN can choose the wrong magnetic order, or give one to a crystal that really has none."], "caution": "Some of these results are doubtful; see the notes after them.", "structure": {"cell": {"a": 11.587, "b": 5.452, "c": 7.094, "beta": 107.68}, "sites": [["Sc", "2a", 0, 0, 0], ["Sc", "4i", 0.2983, 0, 0.1395], ["Sc", "4i", 0.3153, 0, 0.6946], ["Tc", "4h", 0, 0.22, 0.5], ["O", "4i", 0.0132, 0, 0.2934], ["O", "4i", 0.4966, 0, 0.6885], ["O", "8j", 0.1503, 0.2522, 0.0631], ["O", "8j", 0.173, 0.254, 0.6033]], "relaxed_in": "r²SCAN", "before_relaxation": {"source": "a calculated one from the Alexandria database", "space_group": "C2/m", "cell": {"a": 11.642, "b": 5.485, "c": 7.228, "beta": 107.7}, "sites": [["Sc", "2a", 0, 0, 0], ["Sc", "4i", 0.2986, 0, 0.1417], ["Sc", "4i", 0.3175, 0, 0.7049], ["Tc", "4h", 0, 0.2161, 0.5], ["O", "4i", 0.0162, 0, 0.294], ["O", "4i", 0.495, 0, 0.6861], ["O", "8j", 0.1493, 0.2523, 0.0601], ["O", "8j", 0.174, 0.2511, 0.6101]]}}, "values": {"formation_energy_eV_per_atom": -3.067, "energy_above_hull_meV_per_atom": 24, "cohesive_energy_eV_per_atom": 6.58, "band_gap_eV": 0.24, "gap_is_direct": false, "least_direct_gap_eV": 0.45, "density_g_per_cm3": 4.77, "volume_Å3_per_atom": 11.24, "magnetic_order": "ferrimagnetic", "kind_of_order_is_decided_in_this_method": false, "net_moment_μB_per_formula_unit": 1.0, "dimensions_of_bonding": 3, "is_polar": false, "nearest_neighbours_Å": {"Tc–O": 1.92, "Sc–O": 2.04}, "neighbours": {"Sc1": "6 O (2 at 2.04 and 4 at 2.16 Å) [ScO₆ octahedron, angles 79 to 101°]", "Sc2": "7 O at 2.14 to 2.32 Å", "Sc3": "7 O (5 at 2.10 to 2.13 and 2 at 2.54 Å)", "Tc": "6 O (2 at 1.92, 2 at 1.94 and 2 at 2.04 Å) and 1 Tc at 2.40 Å [TcO₆ octahedron, angles 83 to 103°]", "O1": "2 Tc at 1.94 Å and 1 Sc at 2.04 Å", "O2": "2 Tc at 2.04 Å and 2 Sc at 2.12 and 2.32 Å", "O3": "4 Sc at 2.13 to 2.18 Å", "O4": "1 Tc at 1.92 Å and 3 Sc (1 at 2.10, 1 at 2.21 and 1 at 2.54 Å)"}, "shortest_distances_of_other_pairs_Å": {"Sc–Sc": 3.22, "Sc–Tc": 3.26}, "lowest_mixture_of_other_formulas": [{"formula": "Sc2O3", "space_group": "Ia-3", "share_of_atoms": 0.526, "formation_energy_eV_per_atom": -3.857, "structure_is_from": "the Materials Project"}, {"formula": "ScTc2O6", "space_group": "P2_1/c", "share_of_atoms": 0.474, "formation_energy_eV_per_atom": -2.238, "structure_is_by_analogy": true}], "energy_above_that_mixture_meV_per_atom": 24}, "notes_on_the_results": {"notes": ["Through its 6 O, Sc1 shares edges with 2 Sc, and corners with 8 Sc (Sc–O–Sc 121 to 129°) and 4 Tc. Through its 7 O, Sc2 shares edges with 7 Sc and 2 Tc, and corners with 3 Sc. Through its 7 O, Sc3 shares edges with 6 Sc and 2 Tc, and corners with 3 Sc and 2 Tc. Through its 6 O, Tc shares edges with 4 Sc and 2 Tc, and corners with 4 Sc.", "The magnetic order is undecided, since the runs disagree on how the lowest states rank.", "In its magnetic order, a distortion shifts atoms by up to 0.06 Å, which is averaged out in the structure that is given. Before that averaging, half of Tc has 6 O (2 at 1.95, 2 at 1.96 and 2 at 2.04 Å) and half has 6 O (2 at 1.89, 2 at 1.92 and 2 at 2.04 Å).", "The band gap runs from the top of the valence bands in the majority spin to the bottom of the conduction bands in the other. Its gap is called direct or indirect in the zone of the magnetic cell, which is twice as large as the crystal's primitive cell and folds its bands.", "Without a U, the gap in r²SCAN of a compound with moments on an open d shell can be several times too narrow."]}, "run_times": {"relaxation_and_ground_state": ["The learned potential PET-MAD, first guess at the structure, which DFT may not use (19 atoms): 16 s on 4 vCPUs (AMD EPYC).", "r²SCAN single point, 6 runs (19 atoms): from 18 s (72 k-points, light settings) to 44 s (48 k-points, spin-polarised) on 4 vCPUs (Intel Xeon), summing to 3.2 min.", "r²SCAN single point, 21 runs (spin-polarised): from 8 s (19 atoms, 72 k-points, light settings) to 53 s (38 atoms, 120 k-points) on 16 vCPUs (Intel Xeon), summing to 8.3 min.", "r²SCAN relaxation, 8 runs (spin-polarised): from 23 s (19 atoms, 96 k-points, 7 steps) to 2.3 min (38 atoms, 108 k-points, 6 steps) on 16 vCPUs, summing to 8.8 min.", "r²SCAN single point (38 atoms, 36 k-points, spin-polarised, light settings): 27 s on 16 vCPUs (AMD EPYC).", "r²SCAN single point with band energies, 2 runs (38 atoms, 120 k-points, spin-polarised): 99 s (bands at 27 k-points) and 1.7 min (bands at 104 k-points) on 16 vCPUs (Intel Xeon).", "Together these used 5.8 vCPU-hours."]}}